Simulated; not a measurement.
{"material": "I4₁/amd Sn(110) on Pnma GeSe(100)", "family": "metals on semiconductors and insulators", "design": {"substrate": "GeSe", "film": "Sn", "fit": 1}, "method": "One abrupt interface between two stoichiometric slabs in vacuum, at 0 K, with the film strained to the substrate. Indices are on the axes of each space group's standard setting. Each crystal was relaxed beforehand in r²SCAN+rVV10 in VASP. The learned potential PET-MAD ranked its faces and endings, and with D3 chose the arrangement, and but for magnetic metals and some other magnets set the film's thinning and inner displacements and each slab's far face, which DFT holds as they are. r²SCAN+rVV10 in our DFT code (PAW, 480 eV, dipole correction) relaxed up to 6 Å on each side of the interface, and the same atoms of each slab alone, for up to three pairs of endings. The values are those of the pair with the highest work of separation less the cost of its two cuts, which is the potential's less what the bare slabs gain in DFT. Band edges are those of the unstrained bulk crystals in HSE06, plus any spin–orbit shift from r²SCAN in VASP, lined up by the atoms' potentials in each slab's middle, and followed to the interface along any field there.", "check_against_measurements": {"summary": "The barriers were compared with published measurements on 249 pairs, whatever face was measured and with a pair's two barriers related by its measured gap, and were 0.45 eV off for electrons and 0.53 for holes (root mean square), with the largest misses on wide gaps. Their differences between two substrates under one metal beat predicting none, though for electrons only narrowly without the gaps of over 5 eV, but those between two metals on one substrate didn't: they were 0.44 eV off against 0.38, though 70% of those measured at 0.2 eV or more had the right sign. The works were compared with those of 62 pairs, mostly from liquid drops on ceramics or glass and then raised by 28% (the median by which the solid metals' calculated surface energies exceed their liquids' measured surface tensions), and were 0.76 J/m² too high on average, most of all on nitrides, SiC and diamond, and their differences were worse than predicting none (1.04 against 0.54 J/m²). The dipole is unchecked. Where two metals' barriers were calculated to differ by 0.65 eV or more, the measured difference was typically a third of that, so a ranking of metals is the calculation's, and may not hold in real contacts. The 25 electron barriers that were calculated at 0.6 eV or less, with 1.5 eV or more for holes, were 0.5 eV too low on average. About a fifth of the library was added after this comparison: most of its magnets, ordered alloys and semimetals, every crystal of over 24 atoms, and those with Pr, Nd or a noble gas. Eleven electron barriers with those metals, seven of them Cr's, were then 0.77 eV off, or 0.43 without Cr on BN, which was 2.2 eV too low. Three more were stopped unfinished.", "properties": {"electron barrier": {"bar": "missed, with an error in a change of substrate of 0.63 eV, against a bar of 0.40 and 1.31 for predicting no change", "least_change_taken_as_resolved": "0.65 eV"}, "hole barrier": {"bar": "missed, with an error in a change of substrate of 0.80 eV, against a bar of 0.40 and 1.71 for predicting no change", "least_change_taken_as_resolved": "0.8 eV"}}, "failed": {"a barrier's change between two metals on one substrate": "an error of 0.44 eV, against a bar of 0.40 and 0.38 for predicting no change", "work of separation": "an error in a change of 1.04 J/m², against a bar of 0.45 and 0.54 for predicting no change"}}, "known_limit": "Against measurements of liquid metals on crystals with a gap, this method's works of separation did worse than predicting no change. They are those of ideal, clean faces, and can be many times the measured ones, above all on diamond, SiC and nitrides.", "warnings": ["Nothing tests how far the two crystals would react in time, or whether this interface could be grown. Other faces, endings or oxygen contents can give very different values."], "caution": "Some of these results are doubtful; see the notes after them.", "substrate": {"formula": "GeSe", "space_group": "Pnma", "lattice_lengths_A": [10.904, 3.785, 4.571], "face": "(100)", "cells_in_the_ending": 1, "outer_planes_before_relaxing": "GeSe, GeSe at 2.6 Å", "on_the_relaxed_bare_face": "each element's outermost atom lies at a depth of 0.0 Å for Ge and 0.2 Å for Se", "hse06_gap_eV": 1.33, "r2scan_rvv10_gap_without_spin_orbit_coupling_eV": 1.04, "spin_orbit_coupling_included": true, "bare_ionisation_energy_eV": 4.96, "bare_electron_affinity_eV": 3.63}, "film": {"formula": "Sn", "space_group": "I4_1/amd", "lattice_lengths_A": [5.836, 5.836, 3.185], "face": "(110)", "cells_in_the_ending": 1, "outer_planes_before_relaxing": "Sn, Sn at 2.1 Å", "note": "The lattice lengths are the unstrained crystal's, and the bare levels the strained film's.", "bare_work_function_eV": 4.45}, "fit": "4 cells of Sn(110) on 3 of GeSe(100), with [1-1-1] along [001], in 51.9 Å² and 84 atoms; the film is strained by +3.4% and −4.5% in the plane and +0.4% along its normal", "values": {"electron_barrier_eV": 0.77, "hole_barrier_eV": 0.56, "work_of_separation_J_per_m2": 0.47, "shortest_distance_across_A": 3.05, "interface_dipole_eV": 0.05}, "standard_errors": {}, "definitions": {"electron_barrier_eV": "The substrate's conduction edge less the Fermi level.", "hole_barrier_eV": "The Fermi level less the substrate's valence edge.", "work_of_separation_J_per_m2": "The energy to part the interface into two relaxed slabs, with the film still strained.", "shortest_distance_across_A": "The shortest distance between an atom of the substrate and one of the film.", "interface_dipole_eV": "How far joining raises the film's levels against the substrate's, from where a common vacuum level puts them."}, "search": ["the learned potential PET-MAD, with D3's dispersion, relaxed 32 placings, and has a work of separation of 0.46 J/m² for this one", "GeSe ends, before relaxing and in one cell of its face, in GeSe, GeSe at 2.6 Å", "Sn ends, before relaxing and in one cell of its face, in Sn, Sn at 2.1 Å"], "other_endings": [], "bonding": "shortest distance across 3.05 Å (Sn–Ge, the film's atom first); contacts within 1.17 times their covalent radii and 0.7 Å of both atoms' shortest: none", "structure": {"cell_A": [[0.0, 4.571, 0.0], [-11.356, 0.0, 0.0], [0.0, 0.0, 51.2]], "symbols": "Ge Se Se Ge Ge Se Se Ge Ge Se Se Ge Ge Se Se Ge Ge Se Se Ge Ge Se Se Ge Ge Se Se Ge Ge Se Se Ge Ge Se Se Ge Ge Se Se Ge Ge Se Se Ge Ge Se Se Ge Ge Se Se Ge Ge Se Se Ge Ge Se Se Ge Sn Sn Sn Sn Sn Sn Sn Sn Sn Sn Sn Sn Sn Sn Sn Sn Sn Sn Sn Sn Sn Sn Sn Sn", "substrate_atoms": 60, "positions_from_the_learned_potential_A": [[-4.74, 2.82, 6.63], [-6.63, 4.54, 6.84], [-4.73, 2.26, 9.1], [-6.63, 0.55, 9.32], [-4.73, 4.04, 12.15], [-6.62, 2.34, 12.42], [-4.73, 0.05, 14.64], [-6.62, 1.75, 14.91], [-4.73, 2.82, 17.6], [-6.62, 4.52, 17.87], [-4.73, 2.23, 20.1], [-6.62, 0.53, 20.36], [-4.73, 4.04, 23.05], [-6.62, 2.34, 23.32], [-4.73, 0.05, 25.55], [-6.62, 1.75, 25.82], [-4.78, 2.82, 28.62], [-6.66, 4.54, 28.87], [-4.77, 2.25, 31.18], [-6.67, 0.54, 31.36], [-0.95, 2.82, 6.63], [-2.84, 4.54, 6.84], [-0.95, 2.26, 9.1], [-2.84, 0.55, 9.32], [-0.95, 4.04, 12.15], [-2.84, 2.34, 12.42], [-0.95, 0.05, 14.64], [-2.84, 1.75, 14.91], [-0.95, 2.82, 17.6], [-2.84, 4.52, 17.87], [-0.95, 2.23, 20.1], [-2.84, 0.53, 20.36], [-0.95, 4.04, 23.05], [-2.84, 2.34, 23.32], [-0.95, 0.05, 25.55], [-2.84, 1.75, 25.82], [-0.99, 2.84, 28.57], [-2.89, 4.53, 28.8], [-1.0, 2.29, 31.12], [-2.86, 0.57, 31.32], [-8.52, 2.82, 6.63], [-10.41, 4.54, 6.84], [-8.52, 2.26, 9.1], [-10.41, 0.55, 9.32], [-8.52, 4.04, 12.15], [-10.41, 2.34, 12.42], [-8.52, 0.05, 14.64], [-10.41, 1.75, 14.91], [-8.52, 2.82, 17.6], [-10.41, 4.52, 17.87], [-8.52, 2.23, 20.1], [-10.41, 0.53, 20.36], [-8.52, 4.04, 23.05], [-10.41, 2.34, 23.32], [-8.52, 0.05, 25.55], [-10.41, 1.75, 25.82], [-8.56, 2.85, 28.58], [-10.45, 4.54, 28.83], [-8.57, 2.27, 31.14], [-10.48, 0.54, 31.36], [-5.05, 1.39, 44.57], [-5.07, 3.67, 42.62], [-3.64, 1.96, 40.45], [-6.9, 3.04, 38.42], [-5.14, 1.49, 36.22], [-5.77, 3.68, 34.22], [-7.89, 0.24, 44.57], [-7.91, 2.53, 42.62], [-6.48, 0.82, 40.45], [-9.75, 1.9, 38.43], [-7.94, 0.31, 36.28], [-8.58, 2.49, 34.36], [-10.73, 3.67, 44.57], [-10.75, 1.39, 42.62], [-9.32, 4.24, 40.45], [-1.24, 0.75, 38.43], [-10.8, 3.72, 36.29], [-0.03, 1.3, 34.36], [-2.21, 2.53, 44.57], [-2.23, 0.24, 42.62], [-0.8, 3.1, 40.45], [-4.08, 4.2, 38.39], [-2.28, 2.59, 36.24], [-2.9, 0.21, 34.33]], "relaxed_positions_A": [[-4.74, 2.82, 6.63], [-6.63, 4.54, 6.84], [-4.73, 2.26, 9.1], [-6.63, 0.55, 9.32], [-4.73, 4.04, 12.15], [-6.62, 2.34, 12.42], [-4.73, 0.05, 14.64], [-6.62, 1.75, 14.91], [-4.73, 2.82, 17.6], [-6.62, 4.52, 17.87], [-4.73, 2.23, 20.1], [-6.62, 0.53, 20.36], [-4.73, 4.04, 23.05], [-6.62, 2.34, 23.32], [-4.73, 0.05, 25.55], [-6.62, 1.75, 25.82], [-4.75, 2.83, 28.6], [-6.64, 4.54, 28.85], [-4.73, 2.28, 31.16], [-6.65, 0.57, 31.35], [-0.95, 2.82, 6.63], [-2.84, 4.54, 6.84], [-0.95, 2.26, 9.1], [-2.84, 0.55, 9.32], [-0.95, 4.04, 12.15], [-2.84, 2.34, 12.42], [-0.95, 0.05, 14.64], [-2.84, 1.75, 14.91], [-0.95, 2.82, 17.6], [-2.84, 4.52, 17.87], [-0.95, 2.23, 20.1], [-2.84, 0.53, 20.36], [-0.95, 4.04, 23.05], [-2.84, 2.34, 23.32], [-0.95, 0.05, 25.55], [-2.84, 1.75, 25.82], [-0.96, 2.85, 28.56], [-2.86, 4.54, 28.77], [-0.97, 2.31, 31.1], [-2.83, 0.57, 31.29], [-8.52, 2.82, 6.63], [-10.41, 4.54, 6.84], [-8.52, 2.26, 9.1], [-10.41, 0.55, 9.32], [-8.52, 4.04, 12.15], [-10.41, 2.34, 12.42], [-8.52, 0.05, 14.64], [-10.41, 1.75, 14.91], [-8.52, 2.82, 17.6], [-10.41, 4.52, 17.87], [-8.52, 2.23, 20.1], [-10.41, 0.53, 20.36], [-8.52, 4.04, 23.05], [-10.41, 2.34, 23.32], [-8.52, 0.05, 25.55], [-10.41, 1.75, 25.82], [-8.55, 2.86, 28.56], [-10.43, 4.56, 28.83], [-8.54, 2.3, 31.11], [-10.45, 0.58, 31.37], [-5.09, 1.36, 44.6], [-5.11, 3.65, 42.65], [-3.68, 1.93, 40.49], [-6.84, 3.02, 38.44], [-5.19, 1.48, 36.24], [-5.8, 3.7, 34.22], [-7.93, 0.22, 44.6], [-7.95, 2.5, 42.65], [-6.52, 0.79, 40.49], [-9.69, 1.87, 38.43], [-7.99, 0.27, 36.3], [-8.61, 2.49, 34.34], [-10.77, 3.65, 44.6], [-10.79, 1.36, 42.65], [-9.36, 4.22, 40.49], [-1.17, 0.73, 38.41], [-10.85, 3.68, 36.29], [-0.04, 1.28, 34.3], [-2.25, 2.51, 44.6], [-2.27, 0.22, 42.65], [-0.84, 3.08, 40.49], [-4.01, 4.19, 38.38], [-2.32, 2.57, 36.25], [-2.92, 0.22, 34.32]], "largest_force_eV_per_A": 0.019}, "notes_on_the_results": {"warnings": ["The calculated cell of GeSe differs in shape from its measured one by over 5%, so the fit and the strains may not be the real crystal's."]}, "run_times": ["structure search with the learned potential PET-MAD and D3 (84 atoms): 131 s on 16 vCPUs (AMD EPYC).", "r²SCAN+rVV10 potentials and edges of a bulk crystal in our DFT code (8 atoms): 7 s on 16 vCPUs (AMD EPYC).", "HSE06 band edges of a bulk crystal in our DFT code (8 atoms): 10 s on 16 vCPUs (AMD EPYC).", "r²SCAN+rVV10 relaxation of a slab in our DFT code, 3 runs (24 to 84 atoms): 42 to 270 s each on 16 vCPUs (AMD EPYC).", "r²SCAN+rVV10 single point of a slab in our DFT code, 3 runs (24 to 84 atoms): 24 to 245 s each on 16 vCPUs (AMD EPYC)."]}